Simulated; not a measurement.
{"formula": "VSbO4", "space_group": "I4_1md", "property": "surface energy and band edges", "of": {"face": "(1 0 0)", "termination": "O, with VSbO2 at 1.27 Å beneath it as cut"}, "method": {"name": "r²SCAN on a slab, with HSE06 for the band edges that are marked so", "program": "dft", "known_error": "Magnets with a gap are untested, and on ten faces of other crystals ionisation energies were on average 0.8 eV too low in r²SCAN and 0.4 eV off in HSE06, and up to 1.7 and 1.1 too low."}, "notes": ["The slab was started in the crystal's magnetic order, and no other was tried at the face.", "The band edges given are the crystal's own.", "The surface stress is rough: in our test on one face of a metal, it went from 0.8 to 1.9 N/m with the mesh and the thickness.", "The moments are sizes, for each element's outermost atoms, however deep those lie. Each is within a sphere whose radius is about 0.4 of its atom's shortest bond, so a change in that bond at the face changes the value by that alone.", "The cut breaks 4.9 Sb–O (2.01 Å) and 4.9 V–O (1.97 Å) bonds per nm², for the two new faces together.", "The slab's atoms weren't shaken in DFT, so any distortion that orders the orbitals at the face may have been missed. In our tests with a U on six faces whose ions have a choice of orbitals, shaking lowered two surface energies, by 12 and 23%.", "The slab is bare and stoichiometric. A learned potential (PET-OMat) chose its cut and starting positions, from which r²SCAN relaxed it, with its middle held. A reconstruction may have been missed.", "The values leave out spin–orbit coupling.", "The remaining notes are on the crystal's structure and ground state.", "r²SCAN can choose the wrong magnetic order, or give one to a crystal that really has none."], "caution": "Some of these results are doubtful; see the notes after them.", "values": {"surface_energy_J_per_m2": 0.9, "ionisation_energy_eV": 5.36, "electron_affinity_eV": 5.23, "ionisation_energy_hse06_eV": 6.56, "electron_affinity_hse06_eV": 4.86, "work_function_eV": 5.24, "gap_at_face_eV": 0.0, "tensile_surface_stress_averaged_over_directions_N_per_m": 1.1, "outer_atoms_move_out_from_slab_middle_A": {"O": -0.1}, "moment_within_spheres_of_topmost_atoms_μB": {"V": 0.84}, "their_moment_within_spheres_in_the_crystal_μB": {"V": 1.51}}, "structure": {"cell": {"a": 6.517, "c": 6.215}, "sites": [["V", "4a", 0, 0, 0], ["Sb", "4a", 0, 0, 0.4862], ["O", "8b", 0, 0.1923, 0.7371], ["O", "8b", 0, 0.1983, 0.2463]], "relaxed_in": "r²SCAN", "starting_structure": "a calculated one from the Materials Project", "slab": {"atoms": 72, "thickness_A": 19.6, "surface_cell": {"a": 6.21, "b": 6.52, "gamma": 90.0}}}, "ground_state": {"method": "r²SCAN", "program": "dft", "energy_above_hull_meV_per_atom": 0, "magnetic_order": "ferromagnetic"}, "notes_on_the_results": {"notes": ["The slab has next to no gap. That may be because its faces have states of their own, but also because its d or f electrons have filled other orbitals than in the crystal, so all its values are doubtful.", "HSE06 was run on a mesh that is coarse for a slab with no gap, so its band edges are less sure.", "The remaining notes are on the crystal's structure and ground state.", "The gap depends on the magnetic order: on the k-points of the final runs in r²SCAN, an order with opposed spins at +2.3 meV per V has a gap about 0.3 eV wider than the given order's.", "Without a U, the gap in r²SCAN of a compound with moments on an open d shell can be several times too narrow."]}, "run_times": {"this_property": ["The learned potential PET-OMat, first guess at the structure, which DFT may not use (12 atoms): 10 s on 4 vCPUs (AMD EPYC).", "The learned potential PET-OMat, screening and relaxations of candidate slabs, 4 runs (at most 96 atoms): from 95 s (1 face) to 6.7 min (13 faces) on 16 vCPUs, summing to 14 min.", "r²SCAN relaxation in a fixed cell, 7 runs (spin-polarised, cell with vacuum): from 88 s (48 atoms, 16 k-points, 8 steps) to 11 min (120 atoms, 12 k-points, 9 steps) on 16 vCPUs (AMD EPYC), summing to 43 min.", "r²SCAN relaxation in a fixed cell (120 atoms, 28 k-points, spin-polarised, cell with vacuum, 6 steps): 9.5 min on 32 vCPUs (AMD EPYC).", "r²SCAN single point, 12 runs (spin-polarised): from 41 s (24 atoms, 144 k-points) to 12 min (24 atoms, 900 k-points) on 16 vCPUs (AMD EPYC), summing to 45 min.", "r²SCAN single point, 2 runs (120 atoms, 60 k-points, spin-polarised, cell with vacuum): 13 to 17 min each on 32 vCPUs (AMD EPYC).", "r²SCAN single point, 2 runs (spin-polarised): 56 s (12 atoms, 275 k-points) and 86 s (24 atoms, 144 k-points) on 4 vCPUs (Intel Xeon 6975P-C).", "r²SCAN single point with band energies, 2 runs (spin-polarised, cell with vacuum): 5.1 min (72 atoms, 81 k-points, bands at 16 k-points) and 17 min (120 atoms, 18 k-points, bands at 22 k-points) on 16 vCPUs.", "r²SCAN single point with band energies, 2 runs (12 atoms, bands at 1 k-point, spin-polarised): 11 s (4×4×4 k-mesh) and 14 s (192 k-points) on 4 vCPUs (AMD EPYC).", "r²SCAN single point with band energies (120 atoms, 60 k-points, bands at 22 k-points, spin-polarised, cell with vacuum): 14 min on 32 vCPUs (AMD EPYC).", "HSE06 single point (12 atoms, 4×4×4 k-mesh, spin-polarised): 23 s on 16 vCPUs (AMD EPYC).", "HSE06 single point, 3 runs (spin-polarised, cell with vacuum): from 7.2 min (72 atoms, 6 k-points) to 19 min (48 atoms, 16 k-points) on 16 vCPUs (AMD EPYC), summing to 40 min.", "Together these used 72 vCPU-hours.", "These runs were for 3 cuts of its faces together."]}}